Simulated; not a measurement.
{"formula": "BaAg3In2", "space_group": "Cmcm", "property": "Bader charges", "method": {"name": "r²SCAN, with Bader's analysis of the density", "program": "our DFT code", "known_error": "In our tests on over 100 crystals, our DFT code's and VASP's mean charges of an element differed by 0.01 e in the median, and by about 0.3 e at most, in perchlorates, where our DFT code's match a calculation with all the electrons."}, "notes": ["A Bader charge is not an oxidation state: in a salt it's usually smaller, and in an alloy it also counts how the atoms share the space.", "Our own script averages the atoms' charges, and gives any maximum of the density on a bond between two like atoms of a non-metal or metalloid to those atoms.", "Electrons between the atoms, as in an electride, count as an atom's unless the density has a maximum there."], "structure": {"cell": {"a": 11.08, "b": 9.271, "c": 5.975}, "sites": [["Ba", "4c", 0, 0.1889, 0.25], ["Ag", "4c", 0, 0.5672, 0.25], ["Ag", "8g", 0.1867, 0.7725, 0.25], ["In", "8e", 0.285, 0, 0]], "relaxed_in": "r²SCAN", "starting_structure": "a calculated one from the Alexandria database"}, "values": {"mean_charges_e": {"Ba": 1.31, "Ag": -0.49, "In": 0.08}, "mean_basin_volumes_Å3": {"Ba": 30.2, "Ag": 25.1, "In": 24.0}}, "ground_state": {"method": "r²SCAN", "program": "our DFT code", "energy_above_hull_meV_per_atom": 49, "magnetic_order": "none"}, "run_times": {"this_property": ["Our DFT code, r²SCAN single point with Bader charges (12 atoms, 288 k-points): 18 s on 16 vCPUs (AMD EPYC)."]}}